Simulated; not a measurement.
{"formula": "ScPtZn2", "space_group": "Fm-3m", "property": "Bader charges", "method": {"name": "r²SCAN, with Bader's analysis of the density", "program": "our DFT code", "known_error": "In our tests on over 100 crystals, our DFT code's and VASP's mean charges of an element differed by 0.01 e in the median, and by about 0.3 e at most, in perchlorates, where our DFT code's match a calculation with all the electrons."}, "notes": ["A Bader charge is not an oxidation state: in a salt it's usually smaller, and in an alloy it also counts how the atoms share the space.", "Our own script averages the atoms' charges, and gives any maximum of the density on a bond between two like atoms of a non-metal or metalloid to those atoms.", "Electrons between the atoms, as in an electride, count as an atom's unless the density has a maximum there.", "The values leave out spin–orbit coupling."], "structure": {"cell": {"a": 6.248}, "sites": [["Sc", "4a", 0, 0, 0], ["Pt", "4b", 0.5, 0.5, 0.5], ["Zn", "8c", 0.25, 0.25, 0.25]], "relaxed_in": "r²SCAN", "starting_structure": "a calculated one from the Open Quantum Materials Database"}, "values": {"mean_charges_e": {"Sc": 1.55, "Pt": -1.58, "Zn": 0.01}, "mean_basin_volumes_Å3": {"Sc": 10.4, "Pt": 23.4, "Zn": 13.6}}, "ground_state": {"method": "r²SCAN", "program": "our DFT code", "energy_above_hull_meV_per_atom": 53, "magnetic_order": "none"}, "notes_on_the_results": {"notes": ["The remaining notes are on the crystal's structure and ground state.", "The crystal's relaxation began in space group I4/mmm with 4 atoms in the primitive cell, and ended within 0.03 Å of the higher symmetry of space group Fm-3m.", "Another structure of this formula, one from OQMD in space group Pmmn, lies 29 meV per atom below the crystal."]}, "run_times": {"this_property": ["Our DFT code, r²SCAN single point with Bader charges (4 atoms, 15×15×15 k-mesh): 35 s on 4 vCPUs (Intel Xeon)."]}}